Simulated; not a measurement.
{"formula": "Zr5Sn3O", "space_group": "P6_3/mcm", "property": "vacancy", "of": {"defect": "Zr vacancy", "site": ["Zr", "4d", "1/3", "2/3", 0], "charge": 0}, "method": {"name": "r²SCAN supercell, relaxed in a fixed cell", "program": "dft", "known_error": "In 25 pure metals the vacancy's energy was 0.3 eV from the measured one on average and up to 1.1 eV off; no alloy or metallic compound was checked, and of magnetic compounds only two oxides, whose O vacancies were 0.3 and 0.9 eV too high."}, "notes": ["It is in a supercell of 54 atoms that repeats every 10.2 Å.", "In the compound the chemical potential of Zr is at most its element's, and wherever it is lower, the vacancy costs less by as much.", "An element's sites are numbered in the order in which the structure lists them.", "The values leave out spin–orbit coupling."], "structure": {"cell": {"a": 8.449, "c": 5.752}, "sites": [["Zr", "4d", "1/3", "2/3", 0], ["Zr", "6g", 0.2302, 0, 0.25], ["Sn", "6g", 0.5976, 0, 0.25], ["O", "2b", 0, 0, 0]], "relaxed_in": "r²SCAN", "starting_structure": "a calculated one from the Materials Project"}, "values": {"formation_energy_with_its_atom_put_in_its_element_eV": 1.86, "the_same_with_no_atom_moved_eV": 2.3, "element_as": "ω-Zr (space group P6/mmm, lower in r²SCAN than its usual form)", "change_of_net_moment_muB": 0.0}, "ground_state": {"method": "r²SCAN", "program": "dft", "energy_above_hull_meV_per_atom": 13, "magnetic_order": "none"}, "notes_on_the_results": {"notes": ["Of the sites that DFT relaxed, the cheapest is Zr1.", "Relaxing moves the nearest atoms: 2 Zr by 0.10 Å inwards; 6 Sn by 0.11 Å inwards.", "A learned potential (PET-OMat) gave DFT its first guesses, and found no other low minimum by pushing the atoms around this vacancy. Also relaxed: Zr2, 0.16 eV higher (its largest move is O's 0.26 Å). That comparison is only on the relaxation's coarser k-points."]}, "run_times": {"this_property": ["The learned potential PET-OMat, relaxations of a supercell with a vacancy (53 atoms, 2 defect positions): 36 s on 16 vCPUs (Intel Xeon).", "r²SCAN relaxation in a fixed cell, 3 runs (3×3×3 k-mesh, 5 steps): from 68 s to 2.9 min (both of those: 53 atoms) on 16 vCPUs (Intel Xeon), summing to 5.8 min.", "r²SCAN single point, 5 runs (53 atoms): from 57 s to 2.7 min (both of those: 3×3×3 k-mesh, spin-polarised) on 16 vCPUs, summing to 8.1 min.", "r²SCAN single point, 4 runs: from 14 s (18 atoms, 81 k-points) to 3.1 min (53 atoms, 3×3×3 k-mesh) on 4 vCPUs (Intel Xeon 6975P-C), summing to 5.0 min.", "Together these used 4.2 vCPU-hours.", "Its runs, timed or not, include those on the perfect crystal, but not any shared ones behind its element's energy."]}}